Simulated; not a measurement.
{"formula": "MgCoMn3O8", "space_group": "C2/m", "property": "refractive index and optical absorption", "method": {"name": "r²SCAN+U by independent particles, moved to HSE06's gap, without excitons, local fields, phonons or spin–orbit coupling", "program": "dft", "known_error": "In our test on pyrite, in which so large a shift was set by d levels, this method put the edge of absorption over 1 eV too high."}, "notes": ["The onsets share the error of HSE06's gap. In our tests on 44 magnetic insulators of 3d metals, HSE06 missed the measured gap, mostly an edge of absorption, by 0.7 eV on average, and was usually too wide.", "Coordinates of k are in the reciprocal axes of the conventional cell.", "The remaining notes are on the crystal's structure and ground state.", "In our tests on oxides, the gap in r²SCAN with a U missed measured ones by 0.5 eV on average, and was about as often too wide as too narrow.", "r²SCAN+U can choose the wrong magnetic order, or give one to a crystal that really has none."], "caution": "Some of these results are doubtful; see the notes after them.", "structure": {"cell": {"a": 10.119, "b": 5.644, "c": 5.808, "beta": 122.69}, "sites": [["Mg", "2a", 0, 0, 0], ["Co", "2c", 0, 0, 0.5], ["Mn", "2d", 0, 0.5, 0.5], ["Mn", "4f", 0.25, 0.25, 0.5], ["O", "4i", 0.2274, 0, 0.6966], ["O", "4i", 0.2415, 0, 0.2753], ["O", "8j", 0.0253, 0.2467, 0.2998]], "relaxed_in": "r²SCAN+U (U = 2.3 eV on Co and 1.7 eV on Mn)", "starting_structure": "a calculated one from the Materials Project"}, "values": {"refractive_index_at_long_wavelengths": 2.21, "electronic_permittivity": 4.88, "refractive_index_at_589_nm": 2.31, "refractive_index_at_589_nm_by_polarisation": {"nearly perpendicular to the ab plane": 2.05, "at 6° from a": 2.41, "along b": 2.44}, "birefringence_at_long_wavelengths": 0.34, "birefringence_at_589_nm": 0.385, "abbe_number": 16, "onset_of_direct_absorption_at_1_per_μm_eV": 3.09, "onset_above_band_gap_eV": 0.51, "onset_of_direct_absorption_at_10_per_μm_eV": 4.26, "direct_absorption_at_589_nm_per_μm": 0, "efficiency_of_an_ideal_solar_cell_0.5_μm_thick_by_direct_absorption_percent": 2.8}, "ground_state": {"method": "r²SCAN+U", "program": "dft", "energy_above_hull_meV_per_atom": 80, "magnetic_order": "ferromagnetic", "kind_of_order_is_decided_in_this_method": false}, "notes_on_the_results": {"notes": ["The shift to HSE06's gap, of 1.59 eV, is probably set by d or f levels. It would then be false for the other transitions, and this spectrum far from the real one.", "Every transition is moved up by 1.59 eV, which makes the least direct gap 3.08 eV, as in HSE06. The band gap in HSE06 is 2.58 eV, and without phonons nothing is absorbed between the two.", "The transition across r²SCAN+U's least direct gap, at a point near k = (0, 0.39, 0.5), is weak: its Kane energy 2|p|²/m is 0.24 eV, as a mean over polarisations. No transition at that point up to 3.0 eV higher has a mean Kane energy of 1 eV.", "Some polarisation reaches 1 per μm at 3.08 eV, and at 3.26 eV all of them do, a spread of 0.17 eV. The first polarisation lies at 5° from a and the last nearly perpendicular to the ab plane, 78° apart.", "Up to 10 eV, the mean ε₂, smoothed by 0.1 eV, has peaks of 0.80 at 3.3 eV, 7.0 at 5.9 eV and 6.9 at 6.8 eV.", "Sunlight (AM1.5G) offers 5.3 mA/cm² above the band gap of 2.58 eV, of which a film 500 nm thick on a mirror, with no reflection at its front, absorbs 1.4 by direct transitions. With only the radiative loss of a perfect absorber with that gap, a film's efficiency would be 2.8%. With so indirect a gap a real film also absorbs with a phonon's help, as silicon does, and could be far more efficient. That is as uncertain as the absorption near the edge.", "The shift exceeds the gap that it corrects, so the strength of the absorption near the edge is uncertain. Where that absorption is strong, the index is uncertain too, even at long wavelengths. In a magnet one shift for all transitions is crude, and those within an ion's own shell, which colour many such crystals, are missing.", "If this gap lies between the filled and the empty d levels of Co, HSE06 may overstate it, since in pyrite it sets such levels over 1 eV farther apart than GW does (Zhang and Jiang, 2021, Front. Chem. 9, 747972). The onsets would then be too high, and the index too low.", "The remaining notes are on the crystal's structure and ground state.", "The magnetic order is undecided, since the lowest states are too close to rank with confidence.", "The gap depends on the order: in r²SCAN+U and on the same k-points, another state, with opposed spins and no net moment, has a gap that is 0.10 eV wider."]}, "run_times": {"this_property": ["HSE06 single point with band energies (13 atoms, 48 k-points, bands at 4 k-points, spin-polarised): 54 s on 16 vCPUs (Intel Xeon).", "r²SCAN+U single point with independent-particle optics (13 atoms, 320 k-points, 160-point k-mesh for the optics, 119 bands, k·p interpolation between the k-points, spin-polarised): 86 s on 16 vCPUs (Intel Xeon).", "r²SCAN+U single point with independent-particle optics (13 atoms, 320 k-points, 1 k-point for the optics, 37 empty bands, spin-polarised): 43 s on 16 vCPUs (AMD EPYC).", "Together these used 49 vCPU-minutes."]}}